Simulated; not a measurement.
{"material": "amorphous Mg₀.₆Y₀.₄O₁.₀₃N₀.₁₁ on GaN", "family": "amorphous insulators on GaN and silicon carbide", "design": {"channel": "GaN", "host": "Mg", "guest": "Y", "share": 0.4, "nitrogen": 0.1}, "what": "one periodic stack of amorphous Mg₀.₆Y₀.₄O₁.₀₃N₀.₁₁ and GaN(0001), with two interfaces", "formula": "Ga120Mg34Y23H18N127O67", "method": "Quenched from the melt with the learned potential PET-MAD, and partly relaxed in r²SCAN with the channel's inner planes held. The barriers use this stack's line-up, HSE06 edges for the channel, and dielectric-dependent PBE0 edges for the vibrating glass. The channel is two mirrored halves, whose backs are capped with hydrogen and face each other across a gap.", "check_against_measurements": {"summary": "Barriers for holes were compared with 18 photoemission values from three groups, mostly of simple oxides on GaN. A change of insulator within one group's values was 0.63 eV off, against 1.03 eV for predicting no change, but among the metal oxides alone it was hardly better than predicting no change. Barriers for electrons failed the same check (1.6 eV off, no better than no change), and oxynitrides, the interface's own dipole and the other properties are unchecked.", "properties": {"barrier for holes": {"bar": "missed, with an error in a change of 0.63 eV, where 0.5 was allowed and predicting no change gives 1.03", "least_change_taken_as_resolved": "0.65 eV"}}, "failed": {"barrier for electrons": "an error in a change of 1.63 eV, against a bar of 0.50 and 1.60 for predicting no change"}}, "known_limit": "Against 12 measured cases on GaN and SiC, ten of this method's conduction edges were within about 0.8 eV, as often high as low. MgO's was about 3 eV too low, and that of an oxide of Al and Ti 1.5 eV too high. So a change in the barrier for electrons between insulators was no better than predicting none.", "caveats": ["By our own rule, a cell is partly crystallised if its cations' strongest Bragg peak is over half a perfect crystal's. Glassy ones have 0.15 to 0.4 of it, and some lie between.", "The hybrid's gaps of these glasses can miss those of real films by about 2 eV either way. Silica's is 9.9 eV against a measured 8.9 (Afanas'ev and Stesmans, 2000), and MgO's barriers on GaN are 2.3 eV for holes and 0.1 for electrons, against a measured 1.2 and 2.8 (Supardan and colleagues, 2019)."], "why_null": "On GaN, this method put the conduction edge about 3 eV too low for MgO, and 1.5 eV too high for an oxide of Al and Ti, so it gives no barrier for electrons for insulators like those.", "against_photoemission": "This very pair wasn't compared. In the check's MgO on GaN, the insulator's conduction edge over the channel's valence edge is 2.91 eV below one group's measured value, and the barrier for holes is 1.12 eV above one group's measured value. Nitrogen moves the valence edge, and this design may miss by another amount.", "quench_ps": 13.8, "partly_crystallised": false, "strongest_bragg_peak_of_the_cations": 0.317, "barriers_ev": {"electrons": null, "holes": 0.113}, "r2scan_gap_at_one_k_point_ev": 1.579, "largest_force_left_ev_angstrom": 0.045, "structure_from_learned_potential": {"lattice_angstrom": [[9.567, 5.524, 0.0], [-9.567, 5.524, 0.0], [0.0, 0.0, 47.533]], "sites_fractional": [["Ga", 0.0036, 0.4975, 0.59], ["Ga", 0.1693, 0.8367, 0.593], ["Ga", 0.9986, 0.9931, 0.5892], ["Ga", 0.1661, 0.33, 0.5894], ["Ga", 0.3357, 0.6697, 0.5889], ["Ga", 0.3377, 0.1632, 0.5903], ["Ga", 0.506, 0.4983, 0.59], ["Ga", 0.6606, 0.8219, 0.5928], ["Ga", 0.503, 0.0006, 0.5901], ["Ga", 0.6718, 0.3312, 0.5908], ["Ga", 0.8363, 0.6622, 0.5903], ["Ga", 0.833, 0.1618, 0.5895], ["N", 0.1673, 0.6672, 0.5771], ["N", 0.3357, 0.9986, 0.5766], ["N", 0.1689, 0.1639, 0.5776], ["N", 0.3358, 0.4985, 0.5779], ["N", 0.5026, 0.8336, 0.5765], ["N", 0.5035, 0.3307, 0.5773], ["N", 0.6696, 0.6629, 0.5766], ["N", 0.8299, 0.9924, 0.5774], ["N", 0.6691, 0.1659, 0.5764], ["N", 0.8363, 0.4963, 0.5768], ["N", 0.0011, 0.8291, 0.5766], ["N", 0.0011, 0.3297, 0.5765], ["Ga", 0.1665, 0.6675, 0.536], ["Ga", 0.3333, 0.9991, 0.5358], ["Ga", 0.1671, 0.166, 0.5358], ["Ga", 0.334, 0.5001, 0.5358], ["Ga", 0.5012, 0.834, 0.5357], ["Ga", 0.5007, 0.3329, 0.5358], ["Ga", 0.6675, 0.667, 0.5358], ["Ga", 0.8322, 0.9983, 0.5361], ["Ga", 0.6667, 0.1666, 0.5355], ["Ga", 0.8335, 0.4996, 0.5357], ["Ga", 0.0004, 0.8323, 0.5358], ["Ga", 0.9998, 0.333, 0.5354], ["N", 0.0, 0.5, 0.5222], ["N", 0.1667, 0.8333, 0.5222], ["N", 0.0, 0.0, 0.5222], ["N", 0.1667, 0.3333, 0.5222], ["N", 0.3333, 0.6667, 0.5222], ["N", 0.3333, 0.1667, 0.5222], ["N", 0.5, 0.5, 0.5222], ["N", 0.6667, 0.8333, 0.5222], ["N", 0.5, 0.0, 0.5222], ["N", 0.6667, 0.3333, 0.5222], ["N", 0.8333, 0.6667, 0.5222], ["N", 0.8333, 0.1667, 0.5222], ["Ga", 0.0, 0.5, 0.481], ["Ga", 0.1667, 0.8333, 0.481], ["Ga", 0.0, 0.0, 0.481], ["Ga", 0.1667, 0.3333, 0.481], ["Ga", 0.3333, 0.6667, 0.481], ["Ga", 0.3333, 0.1667, 0.481], ["Ga", 0.5, 0.5, 0.481], ["Ga", 0.6667, 0.8333, 0.481], ["Ga", 0.5, 0.0, 0.481], ["Ga", 0.6667, 0.3333, 0.481], ["Ga", 0.8333, 0.6667, 0.481], ["Ga", 0.8333, 0.1667, 0.481], ["N", 0.1667, 0.6667, 0.4675], ["N", 0.3333, 1.0, 0.4675], ["N", 0.1667, 0.1667, 0.4675], ["N", 0.3333, 0.5, 0.4675], ["N", 0.5, 0.8333, 0.4675], ["N", 0.5, 0.3333, 0.4675], ["N", 0.6667, 0.6667, 0.4675], ["N", 0.8333, 1.0, 0.4675], ["N", 0.6667, 0.1667, 0.4675], ["N", 0.8333, 0.5, 0.4675], ["N", 0.0, 0.8333, 0.4675], ["N", 1.0, 0.3333, 0.4675], ["Ga", 0.1667, 0.6667, 0.4264], ["Ga", 0.3333, 1.0, 0.4264], ["Ga", 0.1667, 0.1667, 0.4264], ["Ga", 0.3333, 0.5, 0.4264], ["Ga", 0.5, 0.8333, 0.4264], ["Ga", 0.5, 0.3333, 0.4264], ["Ga", 0.6667, 0.6667, 0.4264], ["Ga", 0.8333, 1.0, 0.4264], ["Ga", 0.6667, 0.1667, 0.4264], ["Ga", 0.8333, 0.5, 0.4264], ["Ga", 0.0, 0.8333, 0.4264], ["Ga", 1.0, 0.3333, 0.4264], ["N", 0.0, 0.5, 0.4129], ["N", 0.1667, 0.8333, 0.4129], ["N", 0.0, 0.0, 0.4129], ["N", 0.1667, 0.3333, 0.4129], ["N", 0.3333, 0.6667, 0.4129], ["N", 0.3333, 0.1667, 0.4129], ["N", 0.5, 0.5, 0.4129], ["N", 0.6667, 0.8333, 0.4129], ["N", 0.5, 0.0, 0.4129], ["N", 0.6667, 0.3333, 0.4129], ["N", 0.8333, 0.6667, 0.4129], ["N", 0.8333, 0.1667, 0.4129], ["Ga", 0.0, 0.5, 0.3717], ["Ga", 0.1667, 0.8333, 0.3717], ["Ga", 0.0, 0.0, 0.3717], ["Ga", 0.1667, 0.3333, 0.3717], ["Ga", 0.3333, 0.6667, 0.3717], ["Ga", 0.3333, 0.1667, 0.3717], ["Ga", 0.5, 0.5, 0.3717], ["Ga", 0.6667, 0.8333, 0.3717], ["Ga", 0.5, 0.0, 0.3717], ["Ga", 0.6667, 0.3333, 0.3717], ["Ga", 0.8333, 0.6667, 0.3717], ["Ga", 0.8333, 0.1667, 0.3717], ["N", 0.1667, 0.6667, 0.3582], ["N", 0.3333, 1.0, 0.3582], ["N", 0.1667, 0.1667, 0.3582], ["N", 0.3333, 0.5, 0.3582], ["N", 0.5, 0.8333, 0.3582], ["N", 0.5, 0.3333, 0.3582], ["N", 0.6667, 0.6667, 0.3582], ["N", 0.8333, 1.0, 0.3582], ["N", 0.6667, 0.1667, 0.3582], ["N", 0.8333, 0.5, 0.3582], ["N", 0.0, 0.8333, 0.3582], ["N", 1.0, 0.3333, 0.3582], ["H", 0.3333, 1.0, 0.3368], ["H", 0.1667, 0.1667, 0.3368], ["H", 0.3333, 0.5, 0.3368], ["H", 0.5, 0.8333, 0.3368], ["H", 0.6667, 0.6667, 0.3368], ["H", 0.6667, 0.1667, 0.3368], ["H", 0.8333, 0.5, 0.3368], ["H", 0.0, 0.8333, 0.3368], ["H", 1.0, 0.3333, 0.3368], ["Ga", 0.9971, 0.5015, 0.0004], ["Ga", 0.1686, 0.8394, 0.9977], ["Ga", 0.9994, 0.0029, 0.0077], ["Ga", 0.1606, 0.3361, 0.0003], ["Ga", 0.3297, 0.6683, 0.0004], ["Ga", 0.3309, 0.173, 0.9992], ["Ga", 0.4991, 0.5049, 0.9994], ["Ga", 0.6629, 0.8369, 0.9988], ["Ga", 0.4931, 0.0034, 0.9975], ["Ga", 0.6658, 0.3358, 0.0079], ["Ga", 0.8306, 0.6707, 0.9967], ["Ga", 0.8297, 0.1686, 0.9988], ["N", 0.1627, 0.671, 0.0132], ["N", 0.3306, 0.0059, 0.0128], ["N", 0.1654, 0.1709, 0.0145], ["N", 0.331, 0.5008, 0.0136], ["N", 0.4988, 0.8401, 0.013], ["N", 0.4984, 0.3374, 0.0137], ["N", 0.6656, 0.6713, 0.0128], ["N", 0.8307, 0.0022, 0.0134], ["N", 0.6616, 0.1656, 0.0134], ["N", 0.8312, 0.5055, 0.0139], ["N", 1.0, 0.8347, 0.0129], ["N", 0.9936, 0.3336, 0.0142], ["Ga", 0.1667, 0.6676, 0.0543], ["Ga", 0.3331, 0.0003, 0.0539], ["Ga", 0.1684, 0.169, 0.0556], ["Ga", 0.3333, 0.5005, 0.0544], ["Ga", 0.4998, 0.8343, 0.054], ["Ga", 0.498, 0.334, 0.0554], ["Ga", 0.6669, 0.6674, 0.0538], ["Ga", 0.831, 0.9999, 0.0552], ["Ga", 0.6656, 0.1641, 0.0551], ["Ga", 0.8352, 0.5027, 0.0553], ["Ga", 0.0005, 0.8313, 0.0548], ["Ga", 0.9993, 0.3333, 0.0546], ["N", 0.0, 0.5, 0.0681], ["N", 0.1667, 0.8333, 0.0681], ["N", 0.0, 0.0, 0.0681], ["N", 0.1667, 0.3333, 0.0681], ["N", 0.3333, 0.6667, 0.0681], ["N", 0.3333, 0.1667, 0.0681], ["N", 0.5, 0.5, 0.0681], ["N", 0.6667, 0.8333, 0.0681], ["N", 0.5, 0.0, 0.0681], ["N", 0.6667, 0.3333, 0.0681], ["N", 0.8333, 0.6667, 0.0681], ["N", 0.8333, 0.1667, 0.0681], ["Ga", 0.0, 0.5, 0.1093], ["Ga", 0.1667, 0.8333, 0.1093], ["Ga", 0.0, 0.0, 0.1093], ["Ga", 0.1667, 0.3333, 0.1093], ["Ga", 0.3333, 0.6667, 0.1093], ["Ga", 0.3333, 0.1667, 0.1093], ["Ga", 0.5, 0.5, 0.1093], ["Ga", 0.6667, 0.8333, 0.1093], ["Ga", 0.5, 0.0, 0.1093], ["Ga", 0.6667, 0.3333, 0.1093], ["Ga", 0.8333, 0.6667, 0.1093], ["Ga", 0.8333, 0.1667, 0.1093], ["N", 0.1667, 0.6667, 0.1227], ["N", 0.3333, 1.0, 0.1227], ["N", 0.1667, 0.1667, 0.1227], ["N", 0.3333, 0.5, 0.1227], ["N", 0.5, 0.8333, 0.1227], ["N", 0.5, 0.3333, 0.1227], ["N", 0.6667, 0.6667, 0.1227], ["N", 0.8333, 1.0, 0.1227], ["N", 0.6667, 0.1667, 0.1227], ["N", 0.8333, 0.5, 0.1227], ["N", 0.0, 0.8333, 0.1227], ["N", 1.0, 0.3333, 0.1227], ["Ga", 0.1667, 0.6667, 0.1639], ["Ga", 0.3333, 1.0, 0.1639], ["Ga", 0.1667, 0.1667, 0.1639], ["Ga", 0.3333, 0.5, 0.1639], ["Ga", 0.5, 0.8333, 0.1639], ["Ga", 0.5, 0.3333, 0.1639], ["Ga", 0.6667, 0.6667, 0.1639], ["Ga", 0.8333, 1.0, 0.1639], ["Ga", 0.6667, 0.1667, 0.1639], ["Ga", 0.8333, 0.5, 0.1639], ["Ga", 0.0, 0.8333, 0.1639], ["Ga", 1.0, 0.3333, 0.1639], ["N", 0.0, 0.5, 0.1774], ["N", 0.1667, 0.8333, 0.1774], ["N", 0.0, 0.0, 0.1774], ["N", 0.1667, 0.3333, 0.1774], ["N", 0.3333, 0.6667, 0.1774], ["N", 0.3333, 0.1667, 0.1774], ["N", 0.5, 0.5, 0.1774], ["N", 0.6667, 0.8333, 0.1774], ["N", 0.5, 0.0, 0.1774], ["N", 0.6667, 0.3333, 0.1774], ["N", 0.8333, 0.6667, 0.1774], ["N", 0.8333, 0.1667, 0.1774], ["Ga", 0.0, 0.5, 0.2186], ["Ga", 0.1667, 0.8333, 0.2186], ["Ga", 0.0, 0.0, 0.2186], ["Ga", 0.1667, 0.3333, 0.2186], ["Ga", 0.3333, 0.6667, 0.2186], ["Ga", 0.3333, 0.1667, 0.2186], ["Ga", 0.5, 0.5, 0.2186], ["Ga", 0.6667, 0.8333, 0.2186], ["Ga", 0.5, 0.0, 0.2186], ["Ga", 0.6667, 0.3333, 0.2186], ["Ga", 0.8333, 0.6667, 0.2186], ["Ga", 0.8333, 0.1667, 0.2186], ["N", 0.1667, 0.6667, 0.232], ["N", 0.3333, 1.0, 0.232], ["N", 0.1667, 0.1667, 0.232], ["N", 0.3333, 0.5, 0.232], ["N", 0.5, 0.8333, 0.232], ["N", 0.5, 0.3333, 0.232], ["N", 0.6667, 0.6667, 0.232], ["N", 0.8333, 1.0, 0.232], ["N", 0.6667, 0.1667, 0.232], ["N", 0.8333, 0.5, 0.232], ["N", 0.0, 0.8333, 0.232], ["N", 1.0, 0.3333, 0.232], ["H", 0.3333, 1.0, 0.2535], ["H", 0.1667, 0.1667, 0.2535], ["H", 0.3333, 0.5, 0.2535], ["H", 0.5, 0.8333, 0.2535], ["H", 0.6667, 0.6667, 0.2535], ["H", 0.6667, 0.1667, 0.2535], ["H", 0.8333, 0.5, 0.2535], ["H", 0.0, 0.8333, 0.2535], ["H", 1.0, 0.3333, 0.2535], ["O", 0.8463, 0.8124, 0.6768], ["O", 0.6858, 0.6282, 0.8378], ["O", 0.6531, 0.5115, 0.6836], ["O", 0.3339, 0.675, 0.9626], ["Mg", 0.3195, 0.0496, 0.9408], ["O", 0.0073, 0.1669, 0.6802], ["O", 0.598, 0.2873, 0.9089], ["O", 0.863, 0.0033, 0.7318], ["O", 0.983, 0.6356, 0.6782], ["O", 0.3351, 0.4723, 0.9116], ["O", 0.9094, 0.2332, 0.8047], ["Y", 0.2677, 0.3071, 0.833], ["Mg", 0.3253, 0.806, 0.7716], ["O", 0.9962, 0.3514, 0.9054], ["Mg", 0.6758, 0.2978, 0.7124], ["N", 0.1742, 0.8534, 0.6321], ["Mg", 0.801, 0.3262, 0.8082], ["Y", 0.8125, 0.1311, 0.7627], ["O", 0.5226, 0.1607, 0.6815], ["Mg", 0.6372, 0.7734, 0.8203], ["Y", 0.3381, 0.5024, 0.6495], ["Mg", 0.688, 0.6549, 0.6499], ["Y", 0.1673, 0.1468, 0.653], ["O", 0.1484, 0.7124, 0.7996], ["Mg", 0.343, 0.8241, 0.9402], ["O", 0.3268, 0.5178, 0.8538], ["O", 0.8302, 0.4943, 0.7288], ["O", 0.6839, 0.3315, 0.6304], ["N", 0.8592, 0.5655, 0.9004], ["O", 0.6725, 0.007, 0.677], ["O", 0.1254, 0.129, 0.8048], ["O", 0.4786, 0.0132, 0.9585], ["Y", 0.2175, 0.9458, 0.7245], ["O", 0.391, 0.8995, 0.7337], ["N", 0.8407, 0.6758, 0.9578], ["O", 0.0087, 0.4873, 0.6294], ["O", 0.4561, 0.7726, 0.8046], ["Mg", 0.3071, 0.3485, 0.9447], ["Y", 0.8289, 0.8229, 0.7592], ["Y", 0.4934, 0.4505, 0.7216], ["Y", 0.8127, 0.9706, 0.651], ["Mg", 0.4513, 0.1772, 0.8814], ["O", 0.8377, 0.6466, 0.6294], ["O", 0.438, 0.3072, 0.801], ["Mg", 0.9692, 0.9611, 0.7038], ["N", 0.0749, 0.8709, 0.8491], ["O", 0.9699, 0.0043, 0.9092], ["O", 0.3641, 0.8394, 0.6781], ["O", 0.1612, 0.329, 0.6298], ["Mg", 0.591, 0.4145, 0.8308], ["Y", 0.9195, 0.0701, 0.8252], ["O", 0.1419, 0.3228, 0.9625], ["Y", 0.6667, 0.4908, 0.9306], ["O", 0.6641, 0.6156, 0.7465], ["Y", 0.0004, 0.4849, 0.7107], ["Y", 0.2558, 0.6002, 0.8183], ["Mg", 0.8513, 0.4894, 0.6491], ["Mg", 0.5339, 0.0061, 0.7041], ["Mg", 0.9835, 0.3265, 0.9468], ["Mg", 0.7112, 0.4724, 0.7611], ["Mg", 0.3552, 0.0007, 0.6507], ["Mg", 0.6006, 0.9586, 0.8801], ["O", 0.9807, 0.4869, 0.9623], ["O", 0.8337, 0.1602, 0.6285], ["O", 0.1878, 0.8561, 0.9584], ["Mg", 0.9424, 0.1546, 0.8948], ["O", 0.8158, 0.1638, 0.9609], ["O", 0.6895, 0.9401, 0.8452], ["O", 0.6479, 0.1707, 0.7883], ["O", 0.7676, 0.9292, 0.7911], ["Mg", 0.4677, 0.5096, 0.8793], ["O", 0.2082, 0.7104, 0.9093], ["O", 0.6956, 0.1452, 0.7276], ["N", 0.638, 0.7935, 0.6321], ["O", 0.3487, 0.1658, 0.6303], ["O", 0.2589, 0.0841, 0.7582], ["Mg", 0.0111, 0.6457, 0.7667], ["Mg", 0.3063, 0.7176, 0.7125], ["Mg", 0.4688, 0.168, 0.7741], ["O", 0.497, 0.4973, 0.9605], ["O", 0.7488, 0.1163, 0.8994], ["Mg", 0.0991, 0.0211, 0.8799], ["O", 0.4643, 0.0103, 0.8606], ["Y", 0.1696, 0.6797, 0.6526], ["O", 0.0015, 0.3062, 0.733], ["Y", 0.5178, 0.3277, 0.6565], ["O", 0.8504, 0.5014, 0.7898], ["O", 0.2856, 0.3771, 0.7396], ["Mg", 0.7772, 0.6619, 0.8755], ["O", 0.4431, 0.3335, 0.8616], ["O", 0.3371, 0.3458, 0.6806], ["O", 0.6691, 0.8531, 0.9599], ["O", 0.5134, 0.0128, 0.629], ["O", 0.847, 0.322, 0.6782], ["N", 0.6455, 0.6551, 0.9058], ["Y", 0.9566, 0.6469, 0.8278], ["Y", 0.1852, 0.5187, 0.8886], ["Y", 0.4849, 0.669, 0.9344], ["O", 0.9862, 0.817, 0.729], ["Mg", 0.5037, 0.8514, 0.6478], ["O", 0.2295, 0.4185, 0.7959], ["Mg", 0.1644, 0.4415, 0.7582], ["O", 0.3389, 0.6764, 0.6285], ["O", 0.511, 0.4913, 0.6298], ["Mg", 0.8416, 0.1491, 0.7028], ["Y", 0.7921, 0.3438, 0.8869], ["O", 0.9587, 0.7838, 0.7885], ["O", 0.7521, 0.3841, 0.8431], ["Y", 0.546, 0.9961, 0.8181], ["O", 0.997, 0.9851, 0.6286], ["Mg", 0.6784, 0.1645, 0.6513], ["Mg", 0.9861, 0.315, 0.6486], ["Y", 0.1625, 0.9516, 0.8025], ["Mg", 0.2683, 0.2593, 0.7736], ["O", 0.3264, 0.197, 0.9614], ["Mg", 0.9903, 0.8135, 0.6494], ["O", 0.3703, 0.9779, 0.7948], ["O", 0.1284, 0.6184, 0.8531], ["Y", 0.8192, 0.8352, 0.9328], ["O", 0.2728, 0.0334, 0.8998], ["O", 0.206, 0.5217, 0.6855], ["O", 0.1588, 0.0116, 0.6868], ["O", 0.5489, 0.3132, 0.7416], ["N", 0.167, 0.6253, 0.7447], ["O", 0.504, 0.8601, 0.9144], ["Mg", 0.1644, 0.3224, 0.7057], ["Y", 0.2393, 0.8477, 0.8722], ["Mg", 0.6517, 0.0343, 0.9378], ["Mg", 0.8417, 0.6524, 0.7034], ["Y", 0.0153, 0.6557, 0.9355], ["O", 0.0708, 0.1767, 0.8616]]}, "structure_after_r2scan": {"lattice_angstrom": [[9.567, 5.524, 0.0], [-9.567, 5.524, 0.0], [0.0, 0.0, 47.533]], "sites_fractional": [["Ga", 0.0043, 0.4972, 0.5899], ["Ga", 0.1702, 0.837, 0.5929], ["Ga", 0.9993, 0.9932, 0.5893], ["Ga", 0.167, 0.3302, 0.5896], ["Ga", 0.3364, 0.6696, 0.589], ["Ga", 0.3384, 0.1632, 0.5904], ["Ga", 0.5064, 0.4982, 0.59], ["Ga", 0.6606, 0.8212, 0.5927], ["Ga", 0.5035, 0.0006, 0.5901], ["Ga", 0.6724, 0.3313, 0.5908], ["Ga", 0.837, 0.6623, 0.5902], ["Ga", 0.8335, 0.1617, 0.5895], ["N", 0.1681, 0.6668, 0.5771], ["N", 0.3367, 0.9992, 0.5765], ["N", 0.1697, 0.164, 0.5776], ["N", 0.3365, 0.4985, 0.5777], ["N", 0.5028, 0.8336, 0.5764], ["N", 0.5042, 0.3307, 0.5773], ["N", 0.6702, 0.6624, 0.5765], ["N", 0.8309, 0.9926, 0.5774], ["N", 0.6698, 0.1662, 0.5764], ["N", 0.8371, 0.4962, 0.5767], ["N", 0.0016, 0.8294, 0.5765], ["N", 0.0018, 0.3295, 0.5764], ["Ga", 0.1666, 0.6675, 0.5361], ["Ga", 0.3334, 0.9993, 0.5359], ["Ga", 0.1672, 0.1661, 0.5359], ["Ga", 0.334, 0.5001, 0.5359], ["Ga", 0.5011, 0.8341, 0.5358], ["Ga", 0.5008, 0.3329, 0.536], ["Ga", 0.6677, 0.667, 0.5359], ["Ga", 0.8322, 0.9982, 0.5362], ["Ga", 0.6668, 0.1667, 0.5357], ["Ga", 0.8336, 0.4996, 0.5358], ["Ga", 0.0005, 0.8324, 0.5359], ["Ga", 0.9999, 0.333, 0.5355], ["N", 0.0, 0.5, 0.5222], ["N", 0.1667, 0.8333, 0.5222], ["N", 0.0, 0.0, 0.5222], ["N", 0.1667, 0.3333, 0.5222], ["N", 0.3333, 0.6667, 0.5222], ["N", 0.3333, 0.1667, 0.5222], ["N", 0.5, 0.5, 0.5222], ["N", 0.6667, 0.8333, 0.5222], ["N", 0.5, 0.0, 0.5222], ["N", 0.6667, 0.3333, 0.5222], ["N", 0.8333, 0.6667, 0.5222], ["N", 0.8333, 0.1667, 0.5222], ["Ga", 0.0, 0.5, 0.481], ["Ga", 0.1667, 0.8333, 0.481], ["Ga", 0.0, 0.0, 0.481], ["Ga", 0.1667, 0.3333, 0.481], ["Ga", 0.3333, 0.6667, 0.481], ["Ga", 0.3333, 0.1667, 0.481], ["Ga", 0.5, 0.5, 0.481], ["Ga", 0.6667, 0.8333, 0.481], ["Ga", 0.5, 0.0, 0.481], ["Ga", 0.6667, 0.3333, 0.481], ["Ga", 0.8333, 0.6667, 0.481], ["Ga", 0.8333, 0.1667, 0.481], ["N", 0.1667, 0.6667, 0.4675], ["N", 0.3333, 1.0, 0.4675], ["N", 0.1667, 0.1667, 0.4675], ["N", 0.3333, 0.5, 0.4675], ["N", 0.5, 0.8333, 0.4675], ["N", 0.5, 0.3333, 0.4675], ["N", 0.6667, 0.6667, 0.4675], ["N", 0.8333, 1.0, 0.4675], ["N", 0.6667, 0.1667, 0.4675], ["N", 0.8333, 0.5, 0.4675], ["N", 0.0, 0.8333, 0.4675], ["N", 1.0, 0.3333, 0.4675], ["Ga", 0.1667, 0.6667, 0.4264], ["Ga", 0.3333, 1.0, 0.4264], ["Ga", 0.1667, 0.1667, 0.4264], ["Ga", 0.3333, 0.5, 0.4264], ["Ga", 0.5, 0.8333, 0.4264], ["Ga", 0.5, 0.3333, 0.4264], ["Ga", 0.6667, 0.6667, 0.4264], ["Ga", 0.8333, 1.0, 0.4264], ["Ga", 0.6667, 0.1667, 0.4264], ["Ga", 0.8333, 0.5, 0.4264], ["Ga", 0.0, 0.8333, 0.4264], ["Ga", 1.0, 0.3333, 0.4264], ["N", 0.0, 0.5, 0.4129], ["N", 0.1667, 0.8333, 0.4129], ["N", 0.0, 0.0, 0.4129], ["N", 0.1667, 0.3333, 0.4129], ["N", 0.3333, 0.6667, 0.4129], ["N", 0.3333, 0.1667, 0.4129], ["N", 0.5, 0.5, 0.4129], ["N", 0.6667, 0.8333, 0.4129], ["N", 0.5, 0.0, 0.4129], ["N", 0.6667, 0.3333, 0.4129], ["N", 0.8333, 0.6667, 0.4129], ["N", 0.8333, 0.1667, 0.4129], ["Ga", 0.0, 0.5, 0.3717], ["Ga", 0.1667, 0.8333, 0.3717], ["Ga", 0.0, 0.0, 0.3717], ["Ga", 0.1667, 0.3333, 0.3717], ["Ga", 0.3333, 0.6667, 0.3717], ["Ga", 0.3333, 0.1667, 0.3717], ["Ga", 0.5, 0.5, 0.3717], ["Ga", 0.6667, 0.8333, 0.3717], ["Ga", 0.5, 0.0, 0.3717], ["Ga", 0.6667, 0.3333, 0.3717], ["Ga", 0.8333, 0.6667, 0.3717], ["Ga", 0.8333, 0.1667, 0.3717], ["N", 0.1667, 0.6667, 0.3582], ["N", 0.3333, 1.0, 0.3582], ["N", 0.1667, 0.1667, 0.3582], ["N", 0.3333, 0.5, 0.3582], ["N", 0.5, 0.8333, 0.3582], ["N", 0.5, 0.3333, 0.3582], ["N", 0.6667, 0.6667, 0.3582], ["N", 0.8333, 1.0, 0.3582], ["N", 0.6667, 0.1667, 0.3582], ["N", 0.8333, 0.5, 0.3582], ["N", 0.0, 0.8333, 0.3582], ["N", 1.0, 0.3333, 0.3582], ["H", 0.3333, 1.0, 0.3368], ["H", 0.1667, 0.1667, 0.3368], ["H", 0.3333, 0.5, 0.3368], ["H", 0.5, 0.8333, 0.3368], ["H", 0.6667, 0.6667, 0.3368], ["H", 0.6667, 0.1667, 0.3368], ["H", 0.8333, 0.5, 0.3368], ["H", 0.0, 0.8333, 0.3368], ["H", 1.0, 0.3333, 0.3368], ["Ga", 0.9969, 0.5008, 0.9999], ["Ga", 0.1684, 0.8384, 0.9975], ["Ga", 0.0002, 0.0031, 0.0074], ["Ga", 0.1608, 0.3355, 0.9999], ["Ga", 0.3298, 0.6674, 0.0001], ["Ga", 0.3311, 0.172, 0.9991], ["Ga", 0.4995, 0.5043, 0.9991], ["Ga", 0.6626, 0.8359, 0.9985], ["Ga", 0.4931, 0.0022, 0.9973], ["Ga", 0.6661, 0.3351, 0.0076], ["Ga", 0.8304, 0.6705, 0.9961], ["Ga", 0.8297, 0.1678, 0.9986], ["N", 0.1629, 0.6701, 0.0131], ["N", 0.3308, 0.005, 0.0128], ["N", 0.1662, 0.171, 0.0144], ["N", 0.3313, 0.5002, 0.0135], ["N", 0.4987, 0.8392, 0.0129], ["N", 0.4987, 0.3367, 0.0136], ["N", 0.6656, 0.6709, 0.0127], ["N", 0.831, 0.0016, 0.0133], ["N", 0.6616, 0.1648, 0.0133], ["N", 0.8315, 0.5049, 0.0137], ["N", 0.0004, 0.8347, 0.0128], ["N", 0.994, 0.3333, 0.014], ["Ga", 0.1666, 0.6675, 0.054], ["Ga", 0.3331, 0.0001, 0.0537], ["Ga", 0.1683, 0.169, 0.0554], ["Ga", 0.3333, 0.5005, 0.0542], ["Ga", 0.4998, 0.8342, 0.0538], ["Ga", 0.4981, 0.3341, 0.0551], ["Ga", 0.6668, 0.6674, 0.0536], ["Ga", 0.8309, 0.9998, 0.055], ["Ga", 0.6655, 0.1639, 0.0549], ["Ga", 0.8353, 0.5028, 0.055], ["Ga", 0.0005, 0.8313, 0.0545], ["Ga", 0.9994, 0.3334, 0.0544], ["N", 0.0, 0.5, 0.0681], ["N", 0.1667, 0.8333, 0.0681], ["N", 0.0, 0.0, 0.0681], ["N", 0.1667, 0.3333, 0.0681], ["N", 0.3333, 0.6667, 0.0681], ["N", 0.3333, 0.1667, 0.0681], ["N", 0.5, 0.5, 0.0681], ["N", 0.6667, 0.8333, 0.0681], ["N", 0.5, 0.0, 0.0681], ["N", 0.6667, 0.3333, 0.0681], ["N", 0.8333, 0.6667, 0.0681], ["N", 0.8333, 0.1667, 0.0681], ["Ga", 0.0, 0.5, 0.1093], ["Ga", 0.1667, 0.8333, 0.1093], ["Ga", 0.0, 0.0, 0.1093], ["Ga", 0.1667, 0.3333, 0.1093], ["Ga", 0.3333, 0.6667, 0.1093], ["Ga", 0.3333, 0.1667, 0.1093], ["Ga", 0.5, 0.5, 0.1093], ["Ga", 0.6667, 0.8333, 0.1093], ["Ga", 0.5, 0.0, 0.1093], ["Ga", 0.6667, 0.3333, 0.1093], ["Ga", 0.8333, 0.6667, 0.1093], ["Ga", 0.8333, 0.1667, 0.1093], ["N", 0.1667, 0.6667, 0.1227], ["N", 0.3333, 1.0, 0.1227], ["N", 0.1667, 0.1667, 0.1227], ["N", 0.3333, 0.5, 0.1227], ["N", 0.5, 0.8333, 0.1227], ["N", 0.5, 0.3333, 0.1227], ["N", 0.6667, 0.6667, 0.1227], ["N", 0.8333, 1.0, 0.1227], ["N", 0.6667, 0.1667, 0.1227], ["N", 0.8333, 0.5, 0.1227], ["N", 0.0, 0.8333, 0.1227], ["N", 1.0, 0.3333, 0.1227], ["Ga", 0.1667, 0.6667, 0.1639], ["Ga", 0.3333, 1.0, 0.1639], ["Ga", 0.1667, 0.1667, 0.1639], ["Ga", 0.3333, 0.5, 0.1639], ["Ga", 0.5, 0.8333, 0.1639], ["Ga", 0.5, 0.3333, 0.1639], ["Ga", 0.6667, 0.6667, 0.1639], ["Ga", 0.8333, 1.0, 0.1639], ["Ga", 0.6667, 0.1667, 0.1639], ["Ga", 0.8333, 0.5, 0.1639], ["Ga", 0.0, 0.8333, 0.1639], ["Ga", 1.0, 0.3333, 0.1639], ["N", 0.0, 0.5, 0.1774], ["N", 0.1667, 0.8333, 0.1774], ["N", 0.0, 0.0, 0.1774], ["N", 0.1667, 0.3333, 0.1774], ["N", 0.3333, 0.6667, 0.1774], ["N", 0.3333, 0.1667, 0.1774], ["N", 0.5, 0.5, 0.1774], ["N", 0.6667, 0.8333, 0.1774], ["N", 0.5, 0.0, 0.1774], ["N", 0.6667, 0.3333, 0.1774], ["N", 0.8333, 0.6667, 0.1774], ["N", 0.8333, 0.1667, 0.1774], ["Ga", 0.0, 0.5, 0.2186], ["Ga", 0.1667, 0.8333, 0.2186], ["Ga", 0.0, 0.0, 0.2186], ["Ga", 0.1667, 0.3333, 0.2186], ["Ga", 0.3333, 0.6667, 0.2186], ["Ga", 0.3333, 0.1667, 0.2186], ["Ga", 0.5, 0.5, 0.2186], ["Ga", 0.6667, 0.8333, 0.2186], ["Ga", 0.5, 0.0, 0.2186], ["Ga", 0.6667, 0.3333, 0.2186], ["Ga", 0.8333, 0.6667, 0.2186], ["Ga", 0.8333, 0.1667, 0.2186], ["N", 0.1667, 0.6667, 0.232], ["N", 0.3333, 1.0, 0.232], ["N", 0.1667, 0.1667, 0.232], ["N", 0.3333, 0.5, 0.232], ["N", 0.5, 0.8333, 0.232], ["N", 0.5, 0.3333, 0.232], ["N", 0.6667, 0.6667, 0.232], ["N", 0.8333, 1.0, 0.232], ["N", 0.6667, 0.1667, 0.232], ["N", 0.8333, 0.5, 0.232], ["N", 0.0, 0.8333, 0.232], ["N", 1.0, 0.3333, 0.232], ["H", 0.3333, 1.0, 0.2535], ["H", 0.1667, 0.1667, 0.2535], ["H", 0.3333, 0.5, 0.2535], ["H", 0.5, 0.8333, 0.2535], ["H", 0.6667, 0.6667, 0.2535], ["H", 0.6667, 0.1667, 0.2535], ["H", 0.8333, 0.5, 0.2535], ["H", 0.0, 0.8333, 0.2535], ["H", 1.0, 0.3333, 0.2535], ["O", 0.8487, 0.8126, 0.6765], ["O", 0.6766, 0.6209, 0.8384], ["O", 0.6502, 0.5145, 0.6835], ["O", 0.3346, 0.6732, 0.9625], ["Mg", 0.3192, 0.0466, 0.9407], ["O", 0.0089, 0.1667, 0.6799], ["O", 0.5976, 0.2843, 0.9089], ["O", 0.8643, 0.0011, 0.7318], ["O", 0.984, 0.6349, 0.6779], ["O", 0.3368, 0.469, 0.9111], ["O", 0.9066, 0.2267, 0.805], ["Y", 0.2659, 0.3019, 0.8328], ["Mg", 0.3271, 0.8028, 0.7719], ["O", 0.9967, 0.3485, 0.905], ["Mg", 0.6758, 0.2946, 0.7129], ["N", 0.1763, 0.8532, 0.6317], ["Mg", 0.8006, 0.3227, 0.808], ["Y", 0.8124, 0.1275, 0.7627], ["O", 0.526, 0.162, 0.6814], ["Mg", 0.6339, 0.7685, 0.8206], ["Y", 0.3409, 0.5034, 0.65], ["Mg", 0.6901, 0.6557, 0.6498], ["Y", 0.1695, 0.1467, 0.6534], ["O", 0.151, 0.7093, 0.7998], ["Mg", 0.3422, 0.821, 0.94], ["O", 0.3259, 0.5131, 0.8534], ["O", 0.829, 0.4908, 0.7278], ["O", 0.6853, 0.3322, 0.6303], ["N", 0.8575, 0.5602, 0.9002], ["O", 0.6735, 0.0068, 0.6768], ["O", 0.1228, 0.1236, 0.8044], ["O", 0.4783, 0.011, 0.9584], ["Y", 0.2183, 0.9423, 0.7247], ["O", 0.3937, 0.8971, 0.7339], ["N", 0.84, 0.6752, 0.9574], ["O", 0.0111, 0.4869, 0.6291], ["O", 0.4554, 0.7691, 0.8045], ["Mg", 0.307, 0.3459, 0.9443], ["Y", 0.8321, 0.8217, 0.7595], ["Y", 0.4948, 0.4502, 0.722], ["Y", 0.8144, 0.97, 0.6513], ["Mg", 0.4512, 0.1738, 0.8814], ["O", 0.8395, 0.6465, 0.6291], ["O", 0.4343, 0.3009, 0.8013], ["Mg", 0.9707, 0.9582, 0.7041], ["N", 0.0748, 0.866, 0.8497], ["O", 0.9715, 0.0022, 0.9092], ["O", 0.3653, 0.8383, 0.6782], ["O", 0.1644, 0.33, 0.6298], ["Mg", 0.589, 0.4094, 0.831], ["Y", 0.918, 0.0641, 0.8252], ["O", 0.1415, 0.3203, 0.9623], ["Y", 0.667, 0.489, 0.9301], ["O", 0.6679, 0.6152, 0.7463], ["Y", 0.0017, 0.4843, 0.7105], ["Y", 0.2561, 0.5956, 0.8182], ["Mg", 0.8539, 0.4888, 0.649], ["Mg", 0.5357, 0.005, 0.7042], ["Mg", 0.9828, 0.324, 0.9464], ["Mg", 0.7151, 0.4709, 0.7607], ["Mg", 0.3565, 0.0007, 0.6509], ["Mg", 0.6015, 0.9572, 0.8799], ["O", 0.9791, 0.4842, 0.9619], ["O", 0.8351, 0.1599, 0.6283], ["O", 0.1873, 0.8536, 0.9583], ["Mg", 0.9433, 0.1516, 0.8944], ["O", 0.8147, 0.1628, 0.9608], ["O", 0.6889, 0.9357, 0.8453], ["O", 0.6476, 0.1692, 0.7879], ["O", 0.766, 0.9255, 0.7909], ["Mg", 0.4706, 0.508, 0.8783], ["O", 0.2071, 0.7064, 0.9093], ["O", 0.6974, 0.1432, 0.7275], ["N", 0.6397, 0.7941, 0.6318], ["O", 0.3506, 0.1666, 0.6302], ["O", 0.2587, 0.0809, 0.7581], ["Mg", 0.0151, 0.6439, 0.7671], ["Mg", 0.3093, 0.7148, 0.7128], ["Mg", 0.4681, 0.1657, 0.7742], ["O", 0.4959, 0.4949, 0.9604], ["O", 0.7498, 0.1132, 0.8995], ["Mg", 0.1005, 0.0179, 0.88], ["O", 0.4656, 0.0086, 0.8602], ["Y", 0.1718, 0.6802, 0.6526], ["O", 0.0031, 0.3042, 0.7325], ["Y", 0.5189, 0.3285, 0.6567], ["O", 0.8536, 0.498, 0.7893], ["O", 0.2873, 0.3757, 0.7395], ["Mg", 0.7782, 0.6602, 0.8753], ["O", 0.4416, 0.3281, 0.8615], ["O", 0.3366, 0.3431, 0.6803], ["O", 0.6675, 0.8513, 0.9597], ["O", 0.5145, 0.0131, 0.6288], ["O", 0.8498, 0.3216, 0.6777], ["N", 0.6467, 0.6552, 0.9054], ["Y", 0.9611, 0.643, 0.8279], ["Y", 0.1856, 0.5157, 0.8885], ["Y", 0.4846, 0.6657, 0.9338], ["O", 0.9869, 0.8147, 0.7288], ["Mg", 0.5062, 0.8528, 0.648], ["O", 0.2284, 0.4143, 0.7955], ["Mg", 0.1658, 0.4403, 0.7579], ["O", 0.3404, 0.6758, 0.6283], ["O", 0.5117, 0.4909, 0.6295], ["Mg", 0.8444, 0.1488, 0.703], ["Y", 0.792, 0.3414, 0.8868], ["O", 0.9621, 0.7817, 0.7885], ["O", 0.7537, 0.3829, 0.843], ["Y", 0.5477, 0.9944, 0.8177], ["O", 0.9987, 0.9858, 0.6285], ["Mg", 0.6804, 0.1651, 0.6515], ["Mg", 0.9875, 0.3138, 0.6485], ["Y", 0.1642, 0.9488, 0.8029], ["Mg", 0.2669, 0.2554, 0.7735], ["O", 0.3249, 0.1938, 0.9613], ["Mg", 0.9929, 0.813, 0.6496], ["O", 0.3712, 0.9749, 0.7947], ["O", 0.1296, 0.6146, 0.8532], ["Y", 0.8173, 0.8345, 0.9324], ["O", 0.2739, 0.0293, 0.8998], ["O", 0.2107, 0.5235, 0.6857], ["O", 0.1599, 0.0081, 0.6865], ["O", 0.5496, 0.3121, 0.7417], ["N", 0.1674, 0.6234, 0.7442], ["O", 0.5023, 0.8572, 0.9139], ["Mg", 0.1656, 0.3207, 0.7058], ["Y", 0.2414, 0.8443, 0.8723], ["Mg", 0.6509, 0.0327, 0.9375], ["Mg", 0.8422, 0.6517, 0.7033], ["Y", 0.0138, 0.6533, 0.935], ["O", 0.07, 0.1718, 0.8614]]}, "definitions": "The barrier for holes is the channel's valence edge less the insulator's, and that for electrons is the insulator's conduction edge less the channel's. By our own rule, the glass's valence edge passes over one filled level for every 20 anions, which in oxides usually puts it 0.2 to 0.7 eV under the highest, and with nitrogen can put it further. Its conduction edge passes over up to as many empty levels that are spread over fewer than ten atoms.", "run_times": ["r²SCAN and HSE06 on the channel's crystal (4 atoms): 11 s on 16 vCPUs (Intel Xeon).", "melt, quench and vibrations of the glass with PET-MAD, 6 runs (118 atoms): 2,287 to 2,419 s each on 4 vCPUs (AMD EPYC).", "r²SCAN relaxation of the glass in the DFT code, 6 runs (118 atoms): 241 to 611 s each on 16 vCPUs (Intel Xeon).", "levels of the glass in the DFT code, once with HSE06 and twice with dielectric-dependent PBE0, 6 runs (118 atoms): 428 to 730 s each on 16 vCPUs (Intel Xeon).", "melt and quench of the insulator on the channel with PET-MAD, 10 runs (299 atoms): 1,150 to 1,683 s each on 16 vCPUs (AMD EPYC).", "r²SCAN relaxation of the stack in the DFT code, 10 runs (389 atoms): 443 to 1,243 s each on 16 vCPUs (Intel Xeon)."]}